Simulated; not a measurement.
{"formula": "SrNi2B2", "space_group": "Cmcm", "property": "optical response and colour of a metal", "method": {"name": "r²SCAN", "program": "dft", "known_error": "In our tests on 21 metals, its reflectance near 633 nm missed the measured one by 4 percentage points in the median, but by 19 to 28 in copper, TiN and AuAl₂, and in an earlier test by 38 in VN."}, "notes": ["The spectrum is that of independent particles, without local fields or spin–orbit coupling. The free electrons' damping isn't calculated, but taken as 0.1 eV. The transitions between bands are smeared by 0.1 eV, and their lifetimes, which would smooth peaks and dips, are left out.", "A reflectance is a flat surface's at normal incidence, and the colour is that of its mirror reflection in daylight. They and ε are means over polarisations. The film is free-standing and has that mean ε, and the sunlight is AM1.5G. The sphere is far smaller than the wavelength, and a value for a range is a mean over photon energy. The dip is the lowest clear local minimum from 390 to 750 nm, and its place is only rough.", "The lowest plasmon is taken as the first energy at which ε₁ rises through zero with an ε₂ under 2, or under 5 if that zero is sharp. The strongest peak of energy loss can lie far higher. Over 8 eV ε₁ often grazes zero, so the plasmon can be many eV wide, and another zero could have counted. Its energy hasn't been tested against measurement."], "values": {"unscreened_plasma_energy_of_free_electrons_eV": 2.32, "least_unscreened_plasma_energy_over_polarisations_eV": 0.95, "polarisation_of_plasmon_and_onset": "along b", "lowest_plasmon_eV": 9.26, "interband_onset_eV": null, "reflectance_percent": {"450 nm": 41, "550 nm": 44, "633 nm": 37, "650 nm": 35}, "permittivity_at_633_nm": {"ε1": 14, "ε2": 9.1}, "dip_in_reflectance": {"wavelength_nm": 420, "reflectance_percent": 39}, "interband_ε2": {"0.5 eV": 42, "0.75 eV": 15, "1 eV": 8.4, "1.25 eV": 5.8, "1.5 eV": 5.9, "2 eV": 11, "3 eV": 9.3, "5 eV": 5.2}, "colour_CIELAB": {"L*": 71, "a*": -6, "b*": 1, "C*": 6}, "sunlight_absorbed_by_an_opaque_piece_percent": 60, "daylight_through_a_10_nm_film_percent": 27, "width_of_hyperbolic_range_eV": 0.43, "absorption_of_a_small_sphere_in_water_um2_per_um3": {"400 to 700 nm": 13, "700 to 1350 nm": 8.4}, "mean_interband_ε2_from_800_to_2500_nm": 12}, "structure": {"cell": {"a": 6.135, "b": 4.742, "c": 10.313}, "sites": [["Sr", "4c", 0, 0.2082, 0.25], ["Ni", "8e", 0.204, 0, 0], ["B", "8f", 0, 0.3243, 0.5234]], "relaxed_in": "r²SCAN", "starting_structure": "a guess, made by putting other elements into another crystal's structure, and relaxing or resizing it with learned potentials"}, "ground_state": {"method": "r²SCAN", "program": "dft", "energy_above_hull_meV_per_atom": 0, "magnetic_order": "none"}, "notes_on_the_results": {"notes": ["The free electrons' plasma energy is 2.32 eV (2.5 along a, 2.9 along b and 0.9 along c). The plasmon is given for light polarised along b, where the crystal conducts best. That polarisation's ε₁ first rises through zero at 1.38 eV, but with an ε₂ of 4.8 that is too damped to count as a plasmon. With such a loss a zero counts only if its width is under a fifth of its energy, and this one's is 0.42 eV. The lowest zero that is sharp, or has little loss, is the plasmon at 9.26 eV.", "Up to 8 eV, the mean ε₂ of the transitions between bands has local peaks of 19 at 2.3 eV and 5.7 at 6.1 eV. For light polarised along b, the ε₂ of the transitions between bands is already over 1 at 0.3 eV, the lowest energy that is looked at, so no onset is given. A clear window, in which it stays under 1 just above the plasmon, is looked for only where the plasmon lies under 5 eV.", "At 633 nm, by axis, ε is 23 + 14i along a, 13 + 9.0i along b and 6.9 + 4.3i along c. Depending on the polarisation, it reflects 47% along a, 38% along b and 25% along c, a contrast of 22 points.", "Between 0.5 and 5 eV, a small sphere of it in water absorbs with its most prominent peak at 1.28 eV, where its cross-section for each volume is 13 μm² per μm³ and ε is −2.8 + 5.2i for the polarisation that absorbs most. By 5 eV that cross-section has risen further, to 59. The sphere's plasmon needs ε₁ near −3.5 and a small ε₂.", "From 0.71 eV to 1.14 eV the crystal is hyperbolic: ε₁ is negative for one polarisation and positive for another, and in both larger in size than ε₂. The loss matters least at 0.85 eV, where ε is −8.5 + 16i along a, −20 + 15i along b and 6.0 + 4.5i along c. Its lower end is set by the positive ε₁, where ε is 5.2 + 5.3i along c. Its upper end is set by the negative ε₁, where ε is −7.0 + 7.0i along b."]}, "run_times": {"this_property": ["r²SCAN single point with independent-particle optics (10 atoms, 432 k-points, 76 empty bands): 18 min on 4 vCPUs (AMD EPYC)."]}}